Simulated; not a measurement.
{"material": "amorphous SiO₂/largely crystalline HfO₂ with an oxide layer of 75% Lu and 25% Rb", "family": "dipole layers between amorphous silica and largely crystalline hafnia", "design": {"dopant": "Rb", "codopant": "Lu", "share": 75}, "added_cations_1e14_per_cm2": {"Lu": 5.44, "Rb": 1.81}, "method": "Learned potentials made this structure. NEP89 quenched the two films, and PET-MAD relaxed them, and then, with every mass set to 25 u, melted the middle of the stack at 5000 K, held it at 3200 K for 4.5 ps, cooled it to 1400 K in 9 ps and then to 100 K, and relaxed it. r²SCAN at 500 eV (PAW, Γ point, dipole correction) then relaxed it for up to 12 steps, towards 0.12 eV/Å. Atoms tagged 0 stayed where the potentials put them, and those tagged 2 moved as one body. The undoped stacks' and crystalline oxides' values were calculated beforehand in the DFT code, with the same PAW files. A threshold shift is the vacuum step of a blank, which is the same stack with a layer of HfO₂, less this stack's.", "check_against_measurements": "This method missed its check: for six elements, differences between mean shifts were 0.32 V off, where 0.25 was allowed and predicting no change gives 0.44. That supports a large change's direction, and not its size. The other quantities are unchecked. No measured shift was compared for Lu. No measured shift was compared for Rb.", "limits": "There is no silicon channel, gate metal or fixed charge, and the layer was put at the interface by hand. The potentials have no explicit long-range electrostatics. PET-MAD's energies favour large dipoles more than r²SCAN's do, so it probably exaggerates differences between layers. The slab's free faces can set its gap. The melt's height is fixed by an assumed volume for each oxide, which the added thickness mostly repeats.", "note": "This is one small glass. Its step scatters from glass to glass by 0.6 to 1.2 V, depending on the layer, so only the mean of many is a prediction. A state's shares are as the DFT code divides it among the atoms, and another division would give other shares.", "zero_of_the_shifts": "The blank only adds HfO₂ to HfO₂, which should shift nothing, yet its vacuum step lies 0.26 ± 0.05 V from that of the stack with no layer, for an unknown cause. So the zero of these shifts is unsure by about that much, and those from the blank were mostly more negative than the measured ones.", "threshold_shift_of_all_cells_V": {"mean": -0.663, "standard_error": 0.092, "cells": 127, "mean_from_the_stack_with_no_layer": -0.401}, "r2SCAN": {"vacuum_step_hafnia_less_silica_eV": -1.27, "slab_gap_eV": 4.316, "highest_filled_state_shares": {"O": 0.95, "Si": 0.0, "Hf": 0.04, "Rb": 0.0, "Lu": 0.01}, "lowest_empty_state_shares": {"O": 0.57, "Si": 0.02, "Hf": 0.08, "Rb": 0.04, "Lu": 0.28}, "threshold_shift_V": -0.653, "largest_force_left_eV_per_angstrom": 0.082, "dopants": {"Lu": {"effective_coordination_number": 4.66, "oxygen_bond_angstrom": 2.141, "share_of_its_oxygens_on_Si": 0.41, "share_of_its_oxygens_on_Hf": 0.68}, "Rb": {"effective_coordination_number": 5.63, "oxygen_bond_angstrom": 2.951, "share_of_its_oxygens_on_Si": 0.2, "share_of_its_oxygens_on_Hf": 0.8}}, "Si_O_Si_bridges": 43, "oxygens_on_one_Si": 10, "O_O_bonds": 0}, "structure_from_the_learned_potentials": {"cell_angstrom": [10.5, 10.5, 29.0], "elements": "O O O O O Si O Si O O O O Si O Si O Si O Si O O O O Si O Si Si Si O Si O O O Si O Si Si O Si Si O O Si O O Si O Si O O O O O O O Si Si O O O O Si O O O O O O Si O O Si O O O O Hf O Hf Hf Hf Hf O O O O O O O Hf O O O O O O Hf O Hf Hf O O O O O O Hf O O O O Hf O Hf O O O Hf O Hf O O O O Hf O O O O O Hf Hf Hf O O Hf Hf O O Hf O Hf Hf Hf O Rb Lu Lu O Rb O Lu Lu O Lu O O O O O O Lu", "tags": "111010001010100110011111111010010001111111010010001100111010000001000010112111222221212221211121221211112122112121212222221122122212111112112112111111111111111111", "positions_angstrom": [[3.325, 2.153, 9.819], [2.709, 7.804, 9.944], [5.022, 4.065, 12.109], [7.817, 4.798, 7.958], [2.439, 4.098, 11.349], [1.522, 1.25, 6.207], [5.402, 3.393, 7.701], [4.64, 0.647, 6.338], [3.953, 7.994, 17.927], [2.52, 8.545, 5.387], [4.271, 4.821, 9.691], [1.077, 5.396, 6.688], [4.122, 0.814, 9.319], [9.558, 6.74, 7.919], [8.636, 4.002, 6.802], [9.317, 0.994, 9.039], [3.938, 7.787, 11.011], [3.071, 0.876, 6.093], [10.462, 2.067, 8.561], [4.326, 0.931, 13.078], [0.933, 9.523, 13.293], [7.356, 6.882, 9.081], [5.093, 0.433, 10.563], [8.834, 6.458, 11.858], [1.797, 1.684, 12.092], [10.152, 9.123, 12.421], [3.911, 0.39, 16.285], [1.106, 8.886, 6.104], [8.49, 5.577, 13.143], [4.436, 5.568, 5.706], [0.708, 10.421, 5.644], [0.689, 2.72, 9.859], [4.964, 9.688, 5.705], [10.241, 6.297, 6.5], [1.336, 2.779, 5.602], [4.898, 10.313, 12.044], [3.904, 4.81, 11.263], [8.086, 0.919, 11.382], [7.646, 0.249, 12.794], [8.788, 0.023, 10.209], [3.838, 6.377, 11.784], [9.168, 5.626, 10.429], [2.011, 4.146, 6.234], [10.055, 9.778, 10.928], [1.316, 8.785, 7.731], [4.153, 4.334, 8.186], [7.199, 1.42, 13.802], [5.995, 3.208, 6.177], [0.04, 7.7, 5.722], [4.352, 5.691, 7.327], [10.043, 7.505, 12.259], [3.912, 0.158, 17.977], [7.597, 3.036, 6.071], [9.241, 5.176, 5.832], [2.927, 10.24, 9.228], [2.035, 2.606, 10.796], [6.977, 7.992, 10.152], [9.753, 3.099, 7.543], [7.682, 9.416, 9.75], [5.626, 4.54, 5.312], [3.855, 8.33, 7.626], [4.02, 8.399, 5.996], [4.667, 7.1, 5.26], [5.421, 1.825, 5.573], [1.115, 1.322, 7.752], [5.356, 8.076, 10.277], [2.792, 3.655, 7.587], [5.012, 0.698, 7.923], [2.661, 8.774, 8.648], [3.067, 4.83, 5.192], [6.334, 9.805, 12.568], [8.626, 5.834, 8.888], [7.537, 8.166, 18.037], [9.082, 6.511, 16.27], [2.21, 2.028, 23.807], [2.253, 5.545, 20.062], [3.956, 9.329, 19.689], [5.673, 5.533, 20.168], [7.46, 8.426, 23.38], [2.209, 5.839, 22.284], [0.46, 8.427, 23.382], [0.46, 3.175, 23.382], [7.46, 6.952, 21.992], [9.257, 0.278, 20.094], [0.459, 9.677, 21.797], [2.242, 8.258, 19.856], [0.461, 1.704, 21.992], [5.711, 7.28, 23.806], [0.46, 4.427, 21.799], [5.625, 1.569, 18.523], [9.208, 9.72, 23.753], [2.221, 6.698, 16.285], [5.719, 8.364, 19.928], [8.85, 9.755, 13.283], [9.209, 2.028, 23.806], [5.688, 2.993, 19.98], [3.961, 8.425, 23.383], [7.459, 1.703, 21.992], [7.385, 4.214, 19.686], [5.709, 5.839, 22.284], [7.478, 5.502, 18.192], [4.082, 5.324, 18.03], [6.723, 3.824, 15.144], [3.823, 9.608, 15.311], [2.21, 7.279, 23.808], [9.189, 8.264, 19.906], [5.709, 0.59, 22.281], [9.21, 7.278, 23.807], [3.942, 2.782, 18.039], [0.431, 7.984, 18.123], [3.958, 4.425, 21.801], [0.438, 9.316, 19.713], [7.459, 9.676, 21.796], [5.088, 4.207, 16.548], [3.958, 9.675, 21.798], [2.226, 3.012, 19.947], [2.207, 9.72, 23.756], [2.209, 0.59, 22.282], [0.46, 6.953, 21.993], [9.21, 0.591, 22.281], [5.71, 2.03, 23.806], [5.709, 4.471, 23.758], [5.611, 0.316, 20.11], [9.206, 5.513, 20.128], [7.46, 3.175, 23.382], [3.96, 1.703, 21.993], [0.598, 2.762, 18.101], [3.959, 6.952, 21.996], [7.458, 4.426, 21.799], [2.207, 4.47, 23.759], [9.161, 6.777, 18.282], [9.21, 5.84, 22.283], [7.509, 9.447, 19.627], [5.631, 6.21, 15.996], [0.59, 0.196, 18.206], [2.193, 1.598, 18.469], [3.933, 4.177, 19.731], [9.209, 4.469, 23.755], [2.335, 0.338, 20.102], [9.467, 1.454, 18.315], [5.71, 9.721, 23.755], [0.418, 4.17, 19.666], [2.079, 6.791, 18.294], [3.96, 3.175, 23.383], [7.452, 0.581, 18.186], [0.926, 4.305, 15.555], [7.391, 1.889, 15.874], [5.328, 2.822, 13.647], [5.33, 1.197, 16.224], [10.176, 9.178, 15.803], [0.448, 5.461, 18.176], [7.645, 5.779, 15.046], [5.81, 6.86, 18.442], [3.825, 9.058, 12.077], [3.946, 7.568, 15.839], [4.01, 3.661, 15.079], [2.527, 1.191, 15.998], [7.56, 7.448, 11.569], [6.65, 3.113, 17.634], [9.051, 3.035, 19.538], [9.315, 1.583, 16.362], [2.304, 0.513, 13.712]]}, "structure_after_r2SCAN": {"cell_angstrom": [10.5, 10.5, 29.0], "elements": "O O O O O Si O Si O O O O Si O Si O Si O Si O O O O Si O Si Si Si O Si O O O Si O Si Si O Si Si O O Si O O Si O Si O O O O O O O Si Si O O O O Si O O O O O O Si O O Si O O O O Hf O Hf Hf Hf Hf O O O O O O O Hf O O O O O O Hf O Hf Hf O O O O O O Hf O O O O Hf O Hf O O O Hf O Hf O O O O Hf O O O O O Hf Hf Hf O O Hf Hf O O Hf O Hf Hf Hf O Rb Lu Lu O Rb O Lu Lu O Lu O O O O O O Lu", "tags": "111010001010100110011111111010010001111111010010001100111010000001000010112111222221212221211121221211112122112121212222221122122212111112112112111111111111111111", "positions_angstrom": [[3.358, 2.145, 9.804], [2.706, 7.773, 9.922], [5.085, 4.074, 12.048], [7.817, 4.798, 7.958], [2.462, 4.035, 11.378], [1.522, 1.25, 6.207], [5.402, 3.393, 7.701], [4.64, 0.647, 6.338], [4.136, 7.563, 17.671], [2.52, 8.545, 5.387], [4.238, 4.832, 9.685], [1.077, 5.396, 6.688], [4.138, 0.799, 9.31], [9.558, 6.74, 7.919], [8.636, 4.002, 6.802], [9.35, 0.931, 8.948], [3.935, 7.744, 10.982], [3.071, 0.876, 6.093], [10.462, 2.067, 8.561], [4.485, 0.831, 12.996], [1.059, 9.322, 13.058], [7.334, 6.833, 9.058], [5.169, 0.397, 10.493], [8.845, 6.351, 11.802], [1.871, 1.567, 12.038], [10.246, 8.944, 12.239], [4.11, -0.022, 16.061], [1.106, 8.886, 6.104], [8.453, 5.435, 13.042], [4.436, 5.568, 5.706], [0.708, 10.421, 5.644], [0.696, 2.687, 9.874], [4.964, 9.688, 5.705], [10.241, 6.297, 6.5], [1.336, 2.779, 5.602], [5.016, 10.223, 11.949], [3.908, 4.782, 11.262], [8.223, 0.795, 11.274], [7.777, 0.07, 12.646], [8.857, -0.102, 10.075], [3.82, 6.352, 11.792], [9.18, 5.532, 10.384], [2.011, 4.146, 6.234], [10.105, 9.564, 10.732], [1.316, 8.785, 7.731], [4.153, 4.334, 8.186], [7.339, 1.24, 13.64], [5.995, 3.208, 6.177], [0.04, 7.7, 5.722], [4.352, 5.691, 7.327], [10.112, 7.323, 12.182], [4.097, -0.291, 17.736], [7.597, 3.036, 6.071], [9.241, 5.176, 5.832], [2.937, 10.227, 9.252], [2.062, 2.552, 10.788], [6.985, 7.95, 10.124], [9.753, 3.099, 7.543], [7.684, 9.352, 9.645], [5.626, 4.54, 5.312], [3.855, 8.33, 7.626], [4.02, 8.399, 5.996], [4.667, 7.1, 5.26], [5.421, 1.825, 5.573], [1.115, 1.322, 7.752], [5.364, 8.019, 10.269], [2.792, 3.655, 7.587], [5.012, 0.698, 7.923], [2.661, 8.774, 8.648], [3.067, 4.83, 5.192], [6.446, 9.65, 12.41], [8.626, 5.834, 8.888], [7.738, 7.715, 17.778], [9.385, 6.098, 16.068], [2.404, 1.511, 23.553], [2.438, 5.046, 19.834], [4.138, 8.846, 19.438], [5.877, 5.044, 19.897], [7.653, 7.909, 23.126], [2.402, 5.323, 22.031], [0.653, 7.91, 23.129], [0.653, 2.658, 23.128], [7.654, 6.436, 21.738], [9.456, -0.214, 19.836], [0.652, 9.16, 21.544], [2.445, 7.754, 19.629], [0.654, 1.187, 21.738], [5.904, 6.764, 23.552], [0.654, 3.91, 21.546], [5.81, 1.093, 18.323], [9.401, 9.203, 23.499], [2.396, 6.259, 16.051], [5.912, 7.889, 19.68], [8.972, 9.577, 13.128], [9.402, 1.511, 23.552], [5.867, 2.499, 19.779], [4.154, 7.909, 23.129], [7.652, 1.186, 21.738], [7.561, 3.735, 19.404], [5.902, 5.322, 22.03], [7.678, 5.044, 17.888], [4.215, 4.896, 17.83], [6.883, 3.486, 15.03], [3.989, 9.225, 15.06], [2.403, 6.762, 23.554], [9.378, 7.783, 19.664], [5.902, 0.073, 22.028], [9.403, 6.762, 23.554], [4.146, 2.338, 17.809], [0.64, 7.508, 17.901], [4.151, 3.908, 21.547], [0.646, 8.835, 19.465], [7.652, 9.16, 21.542], [5.236, 3.775, 16.399], [4.151, 9.159, 21.545], [2.409, 2.514, 19.699], [2.4, 9.204, 23.502], [2.402, 0.074, 22.029], [0.653, 6.437, 21.739], [9.403, 0.074, 22.027], [5.903, 1.513, 23.553], [5.902, 3.954, 23.504], [5.799, -0.178, 19.87], [9.386, 5.019, 19.867], [7.653, 2.658, 23.129], [4.153, 1.186, 21.739], [0.783, 2.283, 17.848], [4.152, 6.435, 21.742], [7.651, 3.91, 21.545], [2.4, 3.953, 23.505], [9.38, 6.31, 18.074], [9.403, 5.323, 22.029], [7.698, 8.974, 19.371], [5.766, 5.832, 15.855], [0.789, -0.286, 17.948], [2.374, 1.122, 18.213], [4.108, 3.69, 19.504], [9.402, 3.952, 23.502], [2.519, -0.165, 19.844], [9.672, 0.967, 18.068], [5.903, 9.204, 23.501], [0.598, 3.673, 19.415], [2.288, 6.303, 18.073], [4.153, 2.658, 23.13], [7.636, 0.138, 17.951], [1.069, 3.97, 15.244], [7.564, 1.504, 15.728], [5.54, 2.684, 13.441], [5.532, 0.764, 16.025], [10.454, 8.653, 15.554], [0.659, 4.979, 17.944], [7.782, 5.446, 15.025], [5.997, 6.412, 18.188], [3.856, 9.048, 12.016], [4.098, 7.164, 15.574], [4.172, 3.316, 14.905], [2.724, 0.801, 15.821], [7.623, 7.402, 11.514], [6.83, 2.682, 17.473], [9.23, 2.553, 19.273], [9.493, 1.085, 16.118], [2.463, 0.257, 13.543]]}, "run_times": ["melt and quench of 2 cells with the learned potential PET-MAD, 64 runs (162 atoms): 2,003 to 5,338 s each on 4 vCPUs (AMD EPYC, Intel Xeon).", "r²SCAN relaxation, 128 runs (162 atoms): 145 to 901 s each on 16 vCPUs (AMD EPYC, Intel Xeon).", "HSE06 single point, 4 runs (162 atoms): 586 to 920 s each on 16 vCPUs (AMD EPYC, Intel Xeon)."]}